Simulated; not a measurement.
{"formula": "Ca4AuIn", "space_group": "P2_1/m", "property": "Bader charges", "method": {"name": "r²SCAN, with Bader's analysis of the density", "program": "our DFT code", "known_error": "In our tests on over 100 crystals, our DFT code's and VASP's mean charges of an element differed by 0.01 e in the median, and by about 0.3 e at most, in perchlorates, where our DFT code's match a calculation with all the electrons."}, "notes": ["A Bader charge is not an oxidation state: in a salt it's usually smaller, and in an alloy it also counts how the atoms share the space.", "Our own script averages the atoms' charges, and gives any maximum of the density on a bond between two like atoms of a non-metal or metalloid to those atoms.", "Electrons between the atoms, as in an electride, count as an atom's unless the density has a maximum there.", "The values leave out spin–orbit coupling."], "values": {"mean_charges_e": {"Ca": 1.25, "Au": -2.39, "In": -2.62}, "mean_basin_volumes_Å3": {"Ca": 17.8, "Au": 51.4, "In": 62.7}}, "structure": {"cell": {"a": 5.743, "b": 7.475, "c": 8.8, "beta": 100.99}, "sites": [["Ca", "2e", 0.1437, 0.25, 0.0632], ["Ca", "2e", 0.7819, 0.25, 0.6283], ["Ca", "4f", 0.3249, 0.5148, 0.744], ["Au", "2e", 0.6255, 0.25, 0.9567], ["In", "2e", 0.2268, 0.25, 0.4269]], "relaxed_in": "r²SCAN", "starting_structure": "a calculated one from the Alexandria database"}, "ground_state": {"method": "r²SCAN", "program": "our DFT code", "energy_above_hull_meV_per_atom": 68, "magnetic_order": "none"}, "run_times": {"this_property": ["Our DFT code, r²SCAN single point with Bader charges (12 atoms, 270 k-points): 20 s on 16 vCPUs (AMD EPYC)."]}}